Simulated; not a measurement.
{"formula": "SrCO3", "space_group": "Pnma", "property": "relaxed structure and ground state", "method": {"name": "r²SCAN", "program": "dft", "in_general": "The crystal is relaxed with density functional theory in a plane-wave PAW code, using r²SCAN, a meta-GGA functional, with spin. DFT starts from a learned potential's guess (PET-MAD or PET-OMat) where that lies near the starting structure, and from the starting structure too where the guess goes far. A few collinear magnetic orders are tried wherever a moment survives, and the relaxation keeps the starting symmetry unless such an order lowers it. All this is at 0 K, for perfectly ordered crystals, without zero-point energy, spin–orbit coupling, a Hubbard U or long-range dispersion forces."}, "structure": {"cell": {"a": 5.992, "b": 5.115, "c": 8.43}, "sites": [["Sr", "4c", 0.2434, 0.25, 0.0837], ["C", "4c", 0.0868, 0.25, 0.7415], ["O", "4c", 0.0962, 0.25, 0.5892], ["O", "8d", 0.0874, 0.0321, 0.8183]], "relaxed_in": "r²SCAN", "starting_structure": "a measured one from the Crystallography Open Database", "before_relaxation": {"space_group": "Pnma", "cell": {"a": 6.02, "b": 5.093, "c": 8.376}, "sites": [["Sr", "4c", 0.2417, 0.25, 0.0841], ["C", "4c", 0.08, 0.25, 0.742], ["O", "4c", 0.095, 0.25, 0.587], ["O", "8d", 0.088, 0.031, 0.819]]}}, "values": {"volume_Å3_per_atom": 12.92, "density_g_per_cm3": 3.8, "formation_energy_eV_per_atom": -2.464, "cohesive_energy_eV_per_atom": 6.05, "band_gap_eV": 5.14, "least_direct_gap_eV": 5.16, "magnetic_order": "none"}, "measured": ["Measured at an unlisted temperature: a = 6.020 Å, b = 5.093 Å and c = 8.376 Å (Pannhorst and Löhn, Zeitschrift für Kristallographie 131, 455, 1970; COD 9008198). The relaxed volume is 0.6% larger. In the measured cell, the relaxed fractional coordinates put every atom within 0.05 Å of its measured place."], "notes_on_the_results": {"notes": ["Relaxed SrCO₃: space group Pnma, 20 atoms in the primitive cell, 12.92 Å³ per atom, 3.80 g/cm³", "Neighbours: Sr has 9 O at 2.57 to 2.73 Å. C has 3 O at 1.29 Å. O1 has 1 C at 1.29 Å and 3 Sr (1 at 2.57 and 2 at 2.73 Å). O2 has 1 C at 1.29 Å and 3 Sr (1 at 2.59, 1 at 2.65 and 1 at 2.67 Å). The shortest Sr–C distance is 3.03 Å.", "Formation energy: −2.464 eV per atom, from fcc Sr (space group Fm-3m, ferromagnetic in r²SCAN, unlike the real metal; the moments lower it by about 8 meV per atom), graphite (space group P6_3/mmc) and O₂ molecules.", "Magnetism: no moments survive from a start with parallel spins.", "Band gap (r²SCAN): 5.14 eV, indirect, from the zone-boundary point k = (0.5, 0, 0) to Γ. The least direct gap is 5.16 eV, at Γ. Here k is in the reciprocal axes of the conventional cell."]}, "run_times": {"this_calculation": ["r²SCAN single point, 2 runs (20 atoms): 16 s (36 k-points, spin-polarised) and 28 s (160 k-points) on 4 vCPUs.", "r²SCAN relaxation (20 atoms, 36 k-points, 7 steps): 26 s on 4 vCPUs (AMD EPYC).", "r²SCAN single point with band energies (20 atoms, 36 k-points, bands at 71 k-points): 5 s on 16 vCPUs (AMD EPYC).", "r²SCAN single point with band energies (20 atoms, 36 k-points, bands at 15 k-points): 17 s on 4 vCPUs (Intel Xeon).", "Together these used 7.1 vCPU-minutes."]}}